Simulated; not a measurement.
{"formula": "AcBiCr2O6", "space_group": "R3", "property": "orbital make-up of the electronic states", "method": {"name": "r²SCAN+U (U = 1 eV on Cr), with Löwdin's projections of the states", "program": "our DFT code", "known_error": "In our tests on eleven compounds of Cr to Ni, VASP's U, which acts on other orbitals than our DFT code's, gave the d states 1 to 9 points more of the valence edge, in one made the lowest empty state another band's, and moved the d states' centre up by up to 0.4 eV and the anion's p down by up to 0.6 in the five where those were compared, while another choice of orbitals often changes a share by 10 to 60% of itself."}, "notes": ["Our DFT code projects the states on free atoms' orbitals, made orthogonal by Löwdin's method, and our own script averages over energy, so counts and shares are approximate.", "A shell's centre is the mean energy of the middle 80% of its filled states, over all its element's atoms, and its marks are the means around their 10% and 90% points. Its count includes its share of the bonds, so a formally empty shell has one too.", "What a shell has below the lowest energy that is counted, as in the 2s bands of N, O and F, is left out, so its count can be short.", "Energies are from the valence-band top, and states are counted down to −12 eV, or −17 for Bi 6s. A shell may have gaps between its marks, so its centre is a mean and needn't be a level. Weight in a distant band can pull a mark far out, and the centre too.", "The U lowers the filled states of the shell that it acts on and raises the empty ones, so these figures depend on its size.", "The shares of the highest filled and the lowest empty state are means over any states that are degenerate with them. Those within 0.3 eV can differ, since a flatter band nearby can outweigh that state.", "The rest of the states lies in shells that aren't named, such as most elements' outer s, or in no orbital, as between the atoms. Most metals' empty p shells aren't projected on, so their neighbours' counts and shares take in part of that weight.", "The d shell of Ac is wide enough to take in part of the neighbours' states, so its weight in the filled states can be too high.", "The f shell of Ac is empty in the free atom, so its count is mixed in from other states, and its weight in the filled states depends much on the projection.", "These states are calculated without spin–orbit coupling, which would split Bi 6p.", "The remaining notes are on the crystal's structure and ground state.", "In our tests on oxides, the gap in r²SCAN with a U missed measured ones by 0.5 eV on average, and was about as often too wide as too narrow.", "With spin–orbit coupling a gap in r²SCAN+U is usually too narrow, so it needn't be nearer the real one than the gap without.", "r²SCAN+U can choose the wrong magnetic order, or give one to a crystal that really has none."], "structure": {"cell": {"a": 5.567, "c": 13.589}, "sites": [["Bi", "3a", 0, 0, 0], ["Cr", "3a", 0, 0, 0.2254], ["Cr", "3a", 0, 0, 0.7209], ["Ac", "3a", 0, 0, 0.4768], ["O", "9b", 0.1068, 0.3328, 0.3053], ["O", "9b", 0.1315, 0.7811, 0.7969]], "relaxed_in": "r²SCAN+U (U = 1 eV on Cr)", "starting_structure": "a calculated one from the Alexandria database"}, "values": {"filled_shells": {"Bi 6s": {"electrons_per_atom": 1.8, "centre_eV": -8.9, "lower_mark_eV": -10.2, "upper_mark_eV": -1.9}, "Bi 6p": {"electrons_per_atom": 1.3, "centre_eV": -4.07, "lower_mark_eV": -5.6, "upper_mark_eV": -1.2}, "Cr 3d": {"electrons_per_atom": 4.1, "centre_eV": -2.3, "lower_mark_eV": -5.0, "upper_mark_eV": -0.2}, "Ac 6d": {"electrons_per_atom": 1.1, "centre_eV": -3.7, "lower_mark_eV": -6.1, "upper_mark_eV": -1.4}, "Ac 5f": {"electrons_per_atom": 0.4, "centre_eV": -3.39, "lower_mark_eV": -7.3, "upper_mark_eV": -1.3}, "O 2p": {"electrons_per_atom": 4.9, "centre_eV": -3.17, "lower_mark_eV": -5.3, "upper_mark_eV": -1.1}}, "shares_within_0.3_eV_of_the_valence_band_top_percent": {"Cr 3d": 52, "O 2p": 40, "Bi 6p": 2, "Ac 6d": 1, "Bi 6s": 1, "Ac 5f": 1, "the rest": 2}, "shares_within_0.3_eV_of_the_conduction_band_bottom_percent": {"Cr 3d": 77, "O 2p": 6, "Bi 6p": 6, "Ac 6d": 1, "Ac 5f": 1, "the rest": 10}, "shares_of_the_highest_filled_state_percent": {"Cr 3d": 50, "O 2p": 43, "Bi 6s": 2, "Ac 6d": 1, "Bi 6p": 1, "Ac 5f": 1, "the rest": 2}, "shares_of_the_lowest_empty_state_percent": {"Bi 6p": 55, "Cr 3d": 24, "O 2p": 5, "Ac 6d": 2, "Bi 6s": 2, "Ac 5f": 2, "the rest": 11}}, "ground_state": {"method": "r²SCAN+U", "program": "our DFT code", "energy_above_hull_meV_per_atom": 12, "magnetic_order": "ferrimagnetic"}, "notes_on_the_results": {"notes": ["The remaining notes are on the crystal's structure and ground state.", "Its opposed Cr moments are equal, as in an antiferromagnet, and it counts as ferrimagnetic only because no symmetry relates their sites."]}, "run_times": {"this_property": ["Our DFT code, r²SCAN+U single point with density of states (10 atoms, 6×6×6 k-mesh, 12×12×12 k-mesh for the density of states, spin-polarised): 1.9 min on 16 vCPUs (Intel Xeon)."]}}